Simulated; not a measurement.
{"formula": "Na4Ru(NO2)6·H2O", "space_group": "C2/c", "property": "Mössbauer parameters", "of": {"nucleus": "99Ru"}, "method": {"name": "r²SCAN", "program": "dft", "known_error": "In our tests its isomer shifts missed 11 measured ones by 0.06 mm/s on average, of a range of 1.9."}, "notes": ["The parameters are for atoms at rest. Velocities are for the γ ray of 89.4 keV. The coupling is eQVzz, for the excited level's tabulated quadrupole moment Q of +231 mb (Stone, IAEA, INDC(NDS)-0833, 2021).", "The isomer shift is against Ru metal, from the density at the nucleus by a straight line that is fitted to the measured shifts of 11 sites. Four of those are complex ions, which we calculated in salts of our own choice. We haven't compared this nucleus's calculated couplings with measured ones.", "The remaining notes are on the crystal's structure and ground state.", "The gap in r²SCAN is typically 20 to 30% too narrow, by our tests."], "values": {"sites": {"Ru": {"isomer_shift_mm_per_s": -0.39, "quadrupole_coupling_mm_per_s": 0.24, "Vzz_1e21_V_per_m2": 3.07, "asymmetry": 0.3, "Vzz_axis": "at 88° to its shortest bond (to N)"}}}, "structure": {"cell": {"a": 7.886, "b": 12.771, "c": 12.166, "beta": 94.75}, "sites": [["Na", "8f", 0.1522, 0.1266, 0.378], ["Na", "8f", 0.2421, 0.4158, 0.3047], ["Ru", "4c", 0.25, 0.25, 0], ["N", "8f", 0.0225, 0.3252, 0.0171], ["N", "8f", 0.112, 0.1259, 0.9332], ["N", "8f", 0.2338, 0.191, 0.1563], ["H", "8f", 0.0082, 0.4393, 0.6869], ["O", "4e", 0, 0.5147, 0.25], ["O", "8f", 0.0426, 0.1165, 0.5539], ["O", "8f", 0.0466, 0.3848, 0.5541], ["O", "8f", 0.0562, 0.3079, 0.3996], ["O", "8f", 0.1557, 0.107, 0.1712], ["O", "8f", 0.1782, 0.0593, 0.8754], ["O", "8f", 0.2053, 0.2626, 0.7598]], "relaxed_in": "r²SCAN", "starting_structure": "a measured one from the Crystallography Open Database"}, "ground_state": {"method": "r²SCAN", "program": "dft", "energy_above_hull_meV_per_atom": 100, "magnetic_order": "none"}, "notes_on_the_results": {"notes": ["By Löwdin's projections, Ru's d orbitals hold 6.90 electrons, and dxy + dx²−y² − (dxz + dyz)/2 − dz² is +0.04, with z along the axis of Vzz. These counts move charge from anions to cations, so they compare only between sites with like neighbours, and to about 0.03 electron. A positive imbalance makes Vzz more positive, but uneven p orbitals, which aren't counted, often outweigh it."]}, "run_times": {"this_property": ["r²SCAN single point with electric field gradients (52 atoms, 63 k-points): 19 s on 16 vCPUs (AMD EPYC).", "r²SCAN single point (52 atoms, 63 k-points): 32 s on 16 vCPUs (AMD EPYC).", "Together these used 14 vCPU-minutes."]}}